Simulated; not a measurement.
{"formula": "Ta2Ir2InSb", "space_group": "I-42d", "property": "refractive index and optical absorption", "method": {"name": "r²SCAN by independent particles, moved to HSE06's gap, without excitons, local fields, phonons or spin–orbit coupling", "program": "dft", "known_error": "In our tests on 54 crystals with direct gaps over 1.2 eV, it missed the refractive index measured below the gap by 3% on average, while Abbe numbers were about a quarter too high, and absorption near the edge was often only half the measured."}, "notes": ["If p, d or f levels of Ir and Sb form a band edge, spin–orbit coupling mixes them, which can brighten a weak or forbidden transition, though not one that parity forbids, and can shrink the spread between polarisations.", "The onsets share the error of HSE06's gap. In our tests on nine compounds of Pd, Pt or Ir without moments, none an oxide, fluoride or chloride, HSE06 missed the measured gap by 0.3 eV on average, either way.", "The remaining notes are on the crystal's structure and ground state.", "In an intermetallic compound, boride, carbide or silicide of a transition metal, the gap in r²SCAN can be too wide as well as too narrow."], "caution": "Some of these results are doubtful; see the notes after them.", "structure": {"cell": {"a": 6.189, "c": 12.402}, "sites": [["Ta", "8c", 0, 0, 0.2462], ["Ir", "8d", 0.2588, 0.25, 0.125], ["In", "4a", 0, 0, 0], ["Sb", "4b", 0, 0, 0.5]], "relaxed_in": "r²SCAN", "starting_structure": "a calculated one from the Open Quantum Materials Database"}, "values": {"refractive_index_at_long_wavelengths": 3.97, "electronic_permittivity": 15.8, "refractive_index_at_589_nm": 4.95, "refractive_index_at_589_nm_by_polarisation": {"across c": 4.95, "along c": 4.96}, "birefringence_at_long_wavelengths": 0.007, "birefringence_at_589_nm": 0.009, "abbe_number": null, "onset_of_direct_absorption_at_1_per_μm_eV": 1.81, "onset_above_band_gap_eV": 0.42, "onset_of_direct_absorption_at_10_per_μm_eV": 2.34, "direct_absorption_at_589_nm_per_μm": 2.8, "efficiency_of_an_ideal_solar_cell_0.5_μm_thick_by_direct_absorption_percent": 21.5}, "ground_state": {"method": "r²SCAN", "program": "dft", "energy_above_hull_meV_per_atom": 0, "magnetic_order": "none"}, "notes_on_the_results": {"notes": ["Every transition is moved up by 0.44 eV, which makes the least direct gap 1.40 eV, as in HSE06. That is also its band gap.", "The transition across r²SCAN's least direct gap, at Γ, is weak: its Kane energy 2|p|²/m is 0.38 eV, as a mean over polarisations (0.57 across c and 0.00 along c). That is summed over the 2 transitions within about 0.03 eV of the lowest. The first transition at that point whose mean Kane energy is 1 eV or more lies 1.03 eV higher.", "Direct absorption that is under 1 per μm, but can still matter in a thick piece, begins at the least direct gap of 1.40 eV.", "Some polarisation reaches 1 per μm at 1.80 eV, and at 1.98 eV all of them do, a spread of 0.19 eV. By axis, it is first reached at 1.80 eV across c and 1.98 eV along c.", "Up to 8 eV, the mean ε₂, smoothed, has peaks of 31 at 3.4 eV and 17 at 5.9 eV.", "Light of 589 nm lies above the direct gap, so the index there is the real part of a complex one, which we haven't tested and which can change fast with the wavelength. The mean index rises by 0.9005 from 656 to 486 nm, for an Abbe number of 4.4, which doesn't count, since the crystal absorbs at or near those wavelengths.", "Sunlight (AM1.5G) offers 33.0 mA/cm² above the band gap of 1.40 eV, of which a film 500 nm thick on a mirror, with no reflection at its front, absorbs 21.5. With only the radiative loss of a perfect absorber with that gap, a film's efficiency would be 21.5%."]}, "run_times": {"this_property": ["HSE06 single point with band energies (12 atoms, 75 k-points, bands at 5 k-points): 72 s on 16 vCPUs (AMD EPYC).", "r²SCAN single point with independent-particle optics, 2 runs (12 atoms, 147 k-points): 33 s (1 k-point for the optics, 58 empty bands) and 9.5 min (87 empty bands) on 4 vCPUs (AMD EPYC).", "Together these used 59 vCPU-minutes."]}}